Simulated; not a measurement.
{"material": "Fe(110) on Na₂O(111) (antifluorite structure)", "family": "metal films on oxides and halides", "design": {"metal": "Fe(110)", "substrate": "Na2O(111)"}, "interface": "Fe(110) on Na₂O(111) (antifluorite structure)", "metal_structure": "bcc", "model": "A clean film on a clean face, at 0 K. It is strained to a common cell with at least six of its atoms to a layer, and never to a smaller one or a multiple of that, even where the two lattices match, so it usually meets the face at many different sites. The work of adhesion is the work to part them, or twice the metal's surface energy if that is less. The contact angle follows from it by the Young–Dupré equation.", "method": "r²SCAN+rVV10 with PAW at 450 eV, in the DFT code. The learned potential PET-MAD searched for the face's reconstruction and the film's placing, and DFT relaxed the lowest that it found, with the ceramic's lower half held and the film's outer layers rigid. There is no dipole correction. Each material's crystal and surface energy, and an insulator's band edges, were calculated once beforehand, and aren't among this design's timed runs.", "check_against_measurements": {"summary": "The work of adhesion was compared with published wetting, mostly read at second hand (Harding 1970, Ogino 1973, Li 1992, Gladkikh 2015, and others). Nearly all is of liquid drops, whose works were divided by 0.78, the median ratio of the liquids' measured tensions to the calculated surface energies. On 46 pairs, changes were 0.73 J/m² off, against 0.84 for predicting none, but changes of substrate alone were no better than predicting none, and Fe, Co and Ni on silica came out about 1 J/m² too low. So the least change is supported only for a change of metal. A single contact angle, fitted to all pairs, does better, at 0.60. Pairs that reacted in the laboratory were left out, though some are allowed here, such as Ti on MgO. The angle was not scored, and the height and the barrier are unchecked. Three pairs that were found later, on Y₂O₃ and BaTiO₃, were missed by 0.4 to 0.6 J/m², and leave those figures nearly as they are. Only 16 of the listed crystals were compared, so the rest are unchecked, as are films of Sb, Bi and compounds.", "properties": {"work of adhesion": {"bar": "missed, with an error in a change of 0.73 J/m² where at most 0.45 was allowed, and 73% of signs right where 80% were needed", "least_change_taken_as_resolved": "0.8 J/m²"}}, "failed": {"a work of adhesion's change between two substrates": "an error in a change of 0.68 J/m², against a bar of 0.45 and 0.60 for predicting no change"}}, "warnings": ["PET-MAD has no spin and distorts iron films, so this placing is little better than random. A defect left in the film can lower the work by about 0.25 J/m².", "The pair was screened for reactions by a potential with no spin, which can miss this metal's."], "work_of_adhesion_J_per_m2": 0.6, "work_to_part_J_per_m2": 0.6, "work_to_part_before_sides_relax_J_per_m2": 0.63, "work_to_part_by_PET_MAD_J_per_m2": 0.74, "given_back_as_sides_relax_J_per_m2": {"film": 0.01, "ceramic": 0.02}, "contact_angle_degrees": 142, "metal_surface_energy_J_per_m2": 2.84, "ceramic_surface_energy_mean_of_both_faces_J_per_m2": 0.49, "first_layer_above_highest_ceramic_atom_angstrom": 2.86, "first_layer_to_nearest_ceramic_atom": {"Fe–Na": {"least_angstrom": 2.97, "mean_angstrom": 3.2, "film_atoms": 9, "film_atoms_near_the_least": 7, "near_means_within_angstrom": 0.35}, "Fe–O": {"least_angstrom": 3.76, "mean_angstrom": 4.03, "film_atoms": 9, "film_atoms_near_the_least": 6, "near_means_within_angstrom": 0.35}}, "in_the_top_angstrom_of_a_cell_of_the_bare_face": "1 Na and 1 O", "area_angstrom2": 52.0, "film_principal_strains": [0.0445, -0.0405], "angle_as_laid_between_film_shortest_in_plane_bond_and_face_shortest_repeat_degrees": 0.0, "k_mesh": [4, 3, 1], "electron_barrier_with_HSE06_edges_eV": 2.46, "ceramic_HSE06_gap_on_its_mesh_eV": 3.55, "barrier_range_over_the_middle_atoms_eV": 0.06, "barrier_definition": "The bulk's HSE06 conduction edge, lined up on the electrostatic potential at the slab's middle atoms, less the slab's r²SCAN+rVV10 Fermi level. The range is the span of those atoms' line-ups. That span is between single sites of a thin, relaxed slab, and isn't the mean's error. In 173 test designs the innermost atoms alone moved the mean by at most about 0.25 eV.", "bulk_HSE06_and_r2SCAN_edges_seconds_on_16_CPUs": 11, "crystals": ["Na₂O is indexed in Fm-3m, with a = 5.478 Å, as DFT relaxed it. It started from the Crystallography Open Database's entry 1010876, which PET-MAD relaxed first."], "structure_relaxed_by_PET_MAD": {"cell_angstrom": [[5.81, 3.354, 0.0], [-3.873, 6.709, 0.0], [0.0, 0.0, 27.635]], "elements": ["Na", "Na", "Na", "Na", "O", "O", "O", "O", "Na", "Na", "Na", "Na", "Na", "Na", "Na", "Na", "O", "O", "O", "O", "Na", "Na", "Na", "Na", "Na", "Na", "Na", "Na", "O", "O", "O", "O", "Na", "Na", "Na", "Na", "Fe", "Fe", "Fe", "Fe", "Fe", "Fe", "Fe", "Fe", "Fe", "Fe", "Fe", "Fe", "Fe", "Fe", "Fe", "Fe", "Fe", "Fe", "Fe", "Fe", "Fe", "Fe", "Fe", "Fe", "Fe", "Fe", "Fe", "Fe", "Fe", "Fe", "Fe", "Fe", "Fe", "Fe", "Fe", "Fe"], "positions_angstrom": [[1.935, 5.589, 5.5], [-1.938, 5.589, 5.5], [-0.001, 8.944, 5.5], [-0.001, 2.235, 5.5], [-0.001, 4.471, 6.307], [1.935, 7.826, 6.307], [-1.938, 7.826, 6.307], [3.872, 4.471, 6.307], [3.872, 6.707, 7.095], [-0.002, 6.707, 7.095], [1.935, 10.062, 7.095], [1.935, 3.353, 7.095], [-0.0, 4.472, 8.681], [1.936, 7.827, 8.681], [-1.937, 7.827, 8.681], [3.873, 4.472, 8.681], [-1.937, 3.354, 9.472], [0.0, 6.709, 9.472], [0.0, 0.0, 9.472], [1.937, 3.354, 9.472], [1.93, 5.584, 10.293], [-1.934, 5.595, 10.297], [-0.003, 8.94, 10.29], [0.008, 2.234, 10.288], [3.863, 6.704, 11.894], [0.015, 6.715, 11.931], [1.92, 10.05, 11.92], [1.955, 3.36, 11.929], [1.94, 5.589, 12.64], [-1.933, 5.584, 12.622], [0.0, 8.941, 12.616], [-0.002, 2.24, 12.591], [-0.019, 4.451, 13.543], [1.966, 7.803, 13.659], [1.927, 1.107, 13.547], [3.893, 4.52, 13.648], [0.998, 5.263, 16.403], [-0.128, 3.119, 16.475], [4.333, 4.313, 16.729], [-0.309, 7.503, 16.411], [-1.437, 5.393, 16.452], [3.048, 6.558, 16.683], [2.271, 3.016, 16.416], [-2.72, 7.611, 16.513], [1.754, 8.808, 16.711], [2.46, 4.602, 18.133], [1.171, 2.426, 18.275], [-0.081, 0.365, 18.347], [1.177, 6.83, 18.13], [-0.123, 4.658, 18.243], [-1.371, 2.607, 18.329], [-0.122, 9.062, 18.143], [-1.396, 6.878, 18.264], [-2.651, 4.831, 18.321], [1.397, 5.073, 20.117], [-0.11, 3.209, 20.117], [4.194, 4.7, 20.117], [0.105, 7.309, 20.117], [-1.401, 5.446, 20.117], [2.903, 6.936, 20.117], [2.688, 2.836, 20.117], [-2.692, 7.682, 20.117], [1.612, 9.173, 20.117], [2.795, 4.886, 22.135], [1.289, 3.023, 22.135], [-0.217, 1.159, 22.135], [1.504, 7.123, 22.135], [-0.002, 5.259, 22.135], [-1.508, 3.396, 22.135], [0.213, 9.359, 22.135], [-1.293, 7.495, 22.135], [-2.8, 5.632, 22.135]]}, "structure_relaxed_by_DFT": {"cell_angstrom": [[5.81, 3.354, 0.0], [-3.873, 6.709, 0.0], [0.0, 0.0, 27.635]], "elements": ["Na", "Na", "Na", "Na", "O", "O", "O", "O", "Na", "Na", "Na", "Na", "Na", "Na", "Na", "Na", "O", "O", "O", "O", "Na", "Na", "Na", "Na", "Na", "Na", "Na", "Na", "O", "O", "O", "O", "Na", "Na", "Na", "Na", "Fe", "Fe", "Fe", "Fe", "Fe", "Fe", "Fe", "Fe", "Fe", "Fe", "Fe", "Fe", "Fe", "Fe", "Fe", "Fe", "Fe", "Fe", "Fe", "Fe", "Fe", "Fe", "Fe", "Fe", "Fe", "Fe", "Fe", "Fe", "Fe", "Fe", "Fe", "Fe", "Fe", "Fe", "Fe", "Fe"], "positions_angstrom": [[1.935, 5.589, 5.5], [-1.938, 5.589, 5.5], [-0.001, 8.944, 5.5], [-0.001, 2.235, 5.5], [-0.001, 4.471, 6.307], [1.935, 7.826, 6.307], [-1.938, 7.826, 6.307], [3.872, 4.471, 6.307], [3.872, 6.707, 7.095], [-0.002, 6.707, 7.095], [1.935, 10.062, 7.095], [1.935, 3.353, 7.095], [-0.0, 4.472, 8.681], [1.936, 7.827, 8.681], [-1.937, 7.827, 8.681], [3.873, 4.472, 8.681], [-1.937, 3.354, 9.472], [0.0, 6.709, 9.472], [0.0, 0.0, 9.472], [1.937, 3.354, 9.472], [1.934, 5.587, 10.256], [-1.938, 5.59, 10.254], [-0.001, 8.944, 10.254], [-0.0, 2.234, 10.252], [3.872, 6.702, 11.864], [-0.004, 6.702, 11.878], [1.934, 10.059, 11.876], [1.933, 3.345, 11.878], [1.933, 5.584, 12.596], [-1.938, 5.581, 12.6], [-0.004, 8.937, 12.604], [-0.006, 2.23, 12.589], [-0.008, 4.463, 13.493], [1.941, 7.808, 13.5], [1.928, 1.1, 13.512], [3.861, 4.478, 13.507], [1.39, 4.972, 16.345], [-0.119, 3.109, 16.358], [4.202, 4.593, 16.453], [0.092, 7.211, 16.353], [-1.43, 5.357, 16.322], [2.916, 6.825, 16.372], [2.678, 2.742, 16.354], [-2.713, 7.589, 16.431], [1.614, 9.072, 16.383], [2.763, 4.762, 18.372], [1.272, 2.896, 18.362], [-0.23, 1.027, 18.4], [1.484, 6.993, 18.358], [-0.022, 5.132, 18.348], [-1.524, 3.267, 18.372], [0.191, 9.229, 18.359], [-1.301, 7.363, 18.37], [-2.808, 5.5, 18.367], [1.378, 4.929, 20.39], [-0.128, 3.066, 20.39], [4.176, 4.556, 20.39], [0.087, 7.166, 20.39], [-1.419, 5.302, 20.39], [2.884, 6.793, 20.39], [2.669, 2.693, 20.39], [-2.71, 7.538, 20.39], [1.593, 9.029, 20.39], [2.777, 4.743, 22.409], [1.27, 2.879, 22.409], [-0.236, 1.016, 22.409], [1.486, 6.979, 22.409], [-0.021, 5.116, 22.409], [-1.527, 3.252, 22.409], [0.194, 9.215, 22.409], [-1.312, 7.352, 22.409], [-2.818, 5.488, 22.409]]}, "run_times": ["search of a film's placings with PET-MAD (72 atoms): 63 s on 16 vCPUs (AMD EPYC).", "r²SCAN+rVV10 relaxation of a slab, 5 runs (36 to 72 atoms): 21 to 1,023 s each on 16 vCPUs (AMD EPYC).", "r²SCAN+rVV10 levels of a slab (72 atoms): 206 s on 16 vCPUs (Intel Xeon)."]}